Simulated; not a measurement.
{"formula": "Sb2TeS2", "space_group": "R-3m", "property": "band gap", "method": {"name": "HSE06, without phonons or spin–orbit coupling, but for the values that name the coupling", "program": "dft", "known_error": "In our tests on 150 semiconductors to which it gave 1 to 4 eV, HSE06 missed the measured gap by 0.3 eV on average, and was up to about 1 eV too narrow in ionic ones."}, "notes": ["HSE06's band edges were sought on its k-mesh, at points where the ground state's bands lie at or near their edges, and where its own levels pointed to a narrower gap. So a place that symmetry doesn't fix is usually taken from those bands, and is only rough.", "The change that spin–orbit coupling makes to the gap is from HSE06 made self-consistent with it.", "In our tests on 16 gaps under 4 eV, HSE06 with the coupling was 0.2 eV narrower than measured on average, and it can be 1 eV narrower in an ionic crystal.", "Coordinates of k are in the reciprocal axes of the conventional cell."], "caution": "The crystal's structure or ground state is in some doubt; see the notes after the results.", "structure": {"cell": {"a": 4.026, "c": 28.829}, "sites": [["Sb", "6c", 0, 0, 0.4063], ["Te", "3a", 0, 0, 0], ["S", "6c", 0, 0, 0.2137]], "relaxed_in": "r²SCAN+rVV10", "starting_structure": "a calculated one from the Alexandria database"}, "values": {"band_gap_eV": 1.19, "gap_type": "indirect", "valence_top_at": "near k = (0.25, 0, 1)", "conduction_bottom_at": "near k = (0, 0.13, 1.21)", "least_direct_gap_eV": 1.27, "least_direct_gap_at": "near k = (0, 0.13, 1.21)", "band_gap_with_spin_orbit_eV": 1.09, "least_direct_gap_with_spin_orbit_eV": 1.15}, "ground_state": {"method": "r²SCAN+rVV10", "program": "dft", "energy_above_hull_meV_per_atom": 109, "band_gap_eV": 0.9, "band_gap_with_spin_orbit_eV": 0.79, "magnetic_order": "none"}, "notes_on_the_results": {"notes": ["At their nearest, the two edges' k-points lie 0.28 Å⁻¹ apart.", "The remaining notes are on the crystal's structure and ground state.", "Another structure of this formula, one built by analogy with a form of Sb₂TeSe₂, in space group R3m, lies 65 meV per atom below the crystal."]}, "run_times": {"this_property": ["HSE06 single point with band energies, 2 runs (5 atoms): 7 s (32 k-points, bands at 2 k-points) and 17 s (121 k-points, bands at 8 k-points) on 16 vCPUs (AMD EPYC).", "HSE06+SOC single point with band energies (5 atoms, 32 k-points, bands at 2 k-points): 45 s on 16 vCPUs (AMD EPYC).", "Together these used 18 vCPU-minutes."]}}